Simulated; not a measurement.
{"formula": "AlSiSe", "space_group": "R-3m", "property": "phonon spectrum", "method": {"name": "harmonic phonons by finite displacements in r²SCAN+rVV10", "program": "The DFT code for the forces and phonopy 4.13 for the interpolation, with our own scripts for the force constants and sums", "known_error": "In our tests of r²SCAN on insulators without moments, the highest optical frequency at Γ, without any longitudinal shift, was typically 1.3% from the measured one (91 crystals) and the entropy at 298 K 1.2% (62), with nine in ten within about 6 and 4%, but one soft polar mode was 30% too low."}, "notes": ["The force constants are from frozen waves at 8 distinct wavevectors, on a superlattice that is at least 15 Å across.", "The LO–TO splitting is from Born charges and ε∞ found by perturbation theory with r²SCAN.", "The sums over the modes are given whether or not the crystal survives to each temperature, and leave out anharmonicity and thermal expansion.", "An instability between the calculated wavevectors could be missed, as could a weak one to a uniform strain.", "The Debye temperature is that of a Debye spectrum with the same mean frequency, and can lie far from the usual one, which rests on the sound waves.", "The dispersion's lines are in the reciprocal axes of the conventional cell, and run from Γ up to the wave that doubles the primitive cell. A point with * is interpolated, which is least sure for the lowest branches, and can make a real mode imaginary. At ζ = 0 the longitudinal modes have their shift for that direction.", "Wavevectors q are in the reciprocal axes of the conventional cell.", "The remaining notes are on the crystal's structure and ground state.", "The gap in r²SCAN+rVV10 is typically 20 to 30% too narrow, by our tests."], "values": {"has_imaginary_modes": false, "highest_frequency_cm-1": 504, "optical_frequencies_at_gamma_cm-1": [56, 56, 94, 94, 108, 214, 295, 295, 297, 297, 349, 447, 502, 502, 504], "frequencies_at_zone_boundary_cm-1": {"q = (0, 0, 3/2)": [19, 19, 38, 52, 52, 95, 95, 99, 217, 295, 295, 297, 297, 350, 459, 502, 502, 504], "q = (1/2, 0, 1/2)": [77, 90, 101, 103, 131, 138, 143, 224, 228, 282, 283, 346, 359, 378, 416, 462, 477, 484], "q = (0, 1/2, 1)": [78, 88, 105, 105, 128, 138, 142, 224, 228, 281, 283, 342, 366, 377, 412, 461, 477, 483]}, "dispersion_cm-1": {"(ζ, 0, 0)": {"ζ = 0": [0, 0, 0, 56, 56, 94, 94, 108, 213, 295, 297, 297, 333, 349, 447, 502, 502, 504], "ζ = 3/8*": [77, 86, 102, 107, 115, 139, 145, 217, 221, 283, 283, 340, 351, 363, 419, 467, 477, 488], "ζ = 3/4": [68, 74, 86, 87, 115, 129, 131, 203, 205, 286, 287, 309, 344, 351, 422, 482, 483, 496], "ζ = 9/8*": [39, 43, 66, 68, 89, 99, 108, 143, 209, 292, 293, 316, 323, 337, 441, 495, 497, 502], "ζ = 3/2": [78, 88, 105, 105, 128, 138, 142, 224, 228, 281, 283, 342, 366, 377, 412, 461, 477, 483]}, "(ζ, ζ, 0)": {"ζ = 0": [0, 0, 0, 56, 56, 94, 94, 108, 213, 295, 297, 297, 333, 349, 447, 502, 502, 504], "ζ = 1/6*": [70, 88, 101, 105, 110, 129, 162, 204, 205, 289, 290, 311, 344, 349, 416, 478, 481, 489], "ζ = 1/4": [93, 94, 104, 131, 136, 140, 197, 214, 218, 289, 290, 333, 339, 348, 399, 462, 472, 483], "ζ = 1/3*": [96, 109, 117, 117, 151, 152, 211, 218, 218, 287, 289, 333, 339, 363, 363, 462, 462, 485], "ζ = 1/2": [78, 88, 105, 105, 128, 138, 142, 224, 228, 281, 283, 342, 366, 377, 412, 461, 477, 483]}, "(0, 0, ζ)": {"ζ = 0": [0, 0, 0, 56, 56, 94, 94, 108, 216, 295, 295, 297, 297, 349, 459, 502, 502, 504], "ζ = 3/8*": [7, 7, 13, 56, 56, 94, 94, 107, 216, 295, 295, 297, 297, 349, 459, 502, 502, 504], "ζ = 3/4*": [13, 13, 25, 54, 54, 95, 95, 104, 216, 295, 295, 297, 297, 349, 459, 502, 502, 504], "ζ = 9/8*": [18, 18, 34, 53, 53, 95, 95, 101, 217, 295, 295, 297, 297, 350, 459, 502, 502, 504], "ζ = 3/2": [19, 19, 38, 52, 52, 95, 95, 99, 217, 295, 295, 297, 297, 350, 459, 502, 502, 504]}}, "density_of_states": {"bin_width_cm-1": 40, "percent_of_modes": [1, 6, 19, 12, 3, 10, 0, 13, 13, 3, 4, 8, 9]}, "mean_frequency_cm-1": 258, "mean_frequency_by_element_cm-1": {"Al": 295, "Si": 333, "Se": 146}, "debye_temperature_of_the_mean_frequency_K": 494, "widest_gap_cm-1": 53, "branch_groups": [{"branches": 9, "range_cm-1": [0, 228], "kinetic_energy_percent": {"Se": 58, "Si": 27, "Al": 15}}, {"branches": 9, "range_cm-1": [281, 504], "kinetic_energy_percent": {"Al": 51, "Si": 40}}], "zero_point_energy_meV_per_atom": 47.9, "vibrational_free_energy_meV_per_atom": {"50 K": 48, "100 K": 45, "200 K": 31, "298 K": 9, "600 K": -101, "1000 K": -303}, "vibrational_entropy_J_per_K_mol_atoms": {"50 K": 2.4, "100 K": 7.9, "200 K": 18.1, "298 K": 26.1, "600 K": 42.1, "1000 K": 54.6}, "isochoric_heat_capacity_J_per_K_mol_atoms": {"50 K": 5.0, "100 K": 11.1, "200 K": 18.4, "298 K": 21.4, "600 K": 24.0, "1000 K": 24.6}, "isochoric_specific_heat_at_298_K_J_per_g_K": 0.479, "mean_on_site_force_constant_N_per_m": {"Al": 158, "Si": 220, "Se": 129}, "rms_displacement_along_one_axis_at_298_K_Å": {"Al": 0.101, "Si": 0.093, "Se": 0.099}, "rms_displacement_along_one_axis_at_0_K_Å": {"Al": 0.053, "Si": 0.051, "Se": 0.044}, "rms_displacement_by_axis_at_298_K_Å": {"Al": {"c": 0.107, "perpendicular to c": 0.098}, "Si": {"c": 0.103, "perpendicular to c": 0.088}, "Se": {"c": 0.111, "perpendicular to c": 0.092}}}, "structure": {"cell": {"a": 3.802, "c": 33.659}, "sites": [["Al", "6c", 0, 0, 0.2508], ["Si", "6c", 0, 0, 0.1787], ["Se", "6c", 0, 0, 0.3831]], "relaxed_in": "r²SCAN+rVV10", "starting_structure": "a calculated one, made by putting other elements into a structure from the Materials Project or the Crystallography Open Database and relaxing it with the learned potential PET-OMat"}, "ground_state": {"method": "r²SCAN+rVV10", "program": "dft", "energy_above_hull_meV_per_atom": 0, "magnetic_order": "none"}, "notes_on_the_results": {"notes": ["The optical frequencies at Γ are without the shift of the longitudinal modes, which takes none above the highest.", "The zone's boundary is listed only where a wave doubles the cell. The softest mode there has 58% of its kinetic energy on Se, 23% on Si and 20% on Al, and moves the atoms mostly perpendicular to c."]}, "run_times": {"this_property": ["r²SCAN+rVV10 single point (6 atoms, 256 k-points): 9 s on 4 vCPUs (AMD EPYC).", "r²SCAN+rVV10 single point, 43 runs: from 8 s (6 atoms, 256 k-points) to 25 s (24 atoms, 64 k-points) on 16 vCPUs (AMD EPYC), summing to 12 min.", "r²SCAN DFPT permittivity and Born charges with their ground state (6 atoms, 98 k-points, 392-point k-mesh for the density and further k-points of its own for the field's response): 52 s on 4 vCPUs (AMD EPYC).", "phonopy, phonon spectrum and thermal properties from given force constants (6 atoms): 2 s on 4 vCPUs (AMD EPYC).", "phonopy, phonon density of states from given force constants (6 atoms): 2 s on 4 vCPUs (AMD EPYC).", "phonopy, phonon dispersion from given force constants (6 atoms): 2 s on 4 vCPUs (AMD EPYC).", "Together these used 3.2 vCPU-hours."]}}